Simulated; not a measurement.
{"formula": "SnGeO3", "space_group": "P2_1/c", "property": "band gap under pressure", "method": {"name": "r²SCAN+rVV10, from cells of slightly less and more volume with the shape and atoms relaxed, at 0 K", "program": "dft", "known_error": "In our tests of r²SCAN on nine mostly stiff crystals without moments, the gap's dE/d ln V was on average 1.0 eV from the measured one and its dE/dP 7 meV per GPa, though a soft crystal's error per GPa can be many times that."}, "notes": ["Its molecules, chains or layers are only weakly bound to one another, so the modulus, and any slope per GPa, is rough.", "The slopes leave out spin–orbit coupling, which can change them.", "The remaining notes are on the crystal's structure and ground state.", "The gap in r²SCAN+rVV10 is typically 20 to 30% too narrow, by our tests."], "caution": "Some of these results are doubtful; see the notes after them.", "structure": {"cell": {"a": 6.874, "b": 9.084, "c": 5.8, "beta": 104.42}, "sites": [["Sn", "4e", 0.1307, 0.0793, 0.2857], ["Ge", "4e", 0.2852, 0.7367, 0.5172], ["O", "4e", 0.1024, 0.6236, 0.9642], ["O", "4e", 0.1573, 0.5687, 0.4745], ["O", "4e", 0.435, 0.7427, 0.8121]], "relaxed_in": "r²SCAN+rVV10", "starting_structure": "a calculated one from the Alexandria database"}, "values": {"gap_slope_with_pressure_meV_per_GPa": -149, "gap_slope_with_log_volume_eV": 1.87, "least_direct_gap_slope_with_log_volume_eV": 1.98, "hydrostatic_bulk_modulus_GPa": 12.6}, "ground_state": {"method": "r²SCAN+rVV10", "program": "dft", "energy_above_hull_meV_per_atom": 128, "band_gap_eV": 2.19, "band_gap_with_spin_orbit_eV": 2.18, "magnetic_order": "none"}, "notes_on_the_results": {"notes": ["With 2% less and more volume (steps of 0.02 in ln V), and the shape and atoms relaxed, the pressure changes by +0.27 and −0.23 GPa, which is a bulk modulus of 12.6 GPa. Each 1% of volume changes a by 0.35%, b by 0.58% and c by 0.05%, and the angles too.", "The r²SCAN+rVV10 gap changes by −37 meV when squeezed and by +38 meV when stretched, so dE/d ln V is 1.87 eV and dE/dP is −148.6 meV per GPa.", "The least direct gap changes by −39 meV when squeezed and by +40 meV when stretched, so its dE/d ln V is 1.98 eV and its dE/dP is −157.7 meV per GPa.", "In this method a strain lowers the structure's energy, so it is mechanically unstable, and these results are for it with its symmetry kept.", "The remaining notes are on the crystal's structure and ground state.", "Another structure of this formula, one from OQMD in space group R-3, lies 106 meV per atom below the crystal."]}, "run_times": {"this_property": ["r²SCAN+rVV10 relaxation in a fixed cell, 9 runs (20 atoms, 120 k-points): from 9 s (1 step) to 79 s (6 steps) on 16 vCPUs, summing to 4.0 min.", "r²SCAN+rVV10 single point with band energies, 3 runs (20 atoms, 36 k-points, bands at 56 k-points): 6 to 15 s each on 16 vCPUs, summing to 27 s.", "Together these used 72 vCPU-minutes."]}}